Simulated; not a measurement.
{"formula": "BaSrIn2Sn2", "space_group": "P6_3/mmc", "property": "Bader charges", "method": {"name": "r²SCAN, with Bader's analysis of the density", "program": "our DFT code", "known_error": "In our tests on over 100 crystals, our DFT code's and VASP's mean charges of an element differed by 0.01 e in the median, and by about 0.3 e at most, in perchlorates, where our DFT code's match a calculation with all the electrons."}, "notes": ["A Bader charge is not an oxidation state: in a salt it's usually smaller, and in an alloy it also counts how the atoms share the space.", "Our own script averages the atoms' charges, and gives any maximum of the density on a bond between two like atoms of a non-metal or metalloid to those atoms.", "Electrons between the atoms, as in an electride, count as an atom's unless the density has a maximum there.", "The values leave out spin–orbit coupling."], "caution": "The crystal's structure or ground state is in some doubt; see the notes after the results.", "values": {"mean_charges_e": {"Ba": 1.18, "Sr": 1.4, "In": -0.32, "Sn": -0.97}, "mean_basin_volumes_Å3": {"Ba": 29.5, "Sr": 22.4, "In": 32.1, "Sn": 42.5}}, "structure": {"cell": {"a": 4.841, "c": 19.801}, "sites": [["Ba", "2b", 0, 0, 0.25], ["Sr", "2a", 0, 0, 0], ["In", "4f", "1/3", "2/3", 0.1472], ["Sn", "4f", "1/3", "2/3", 0.6051]], "relaxed_in": "r²SCAN", "starting_structure": "a calculated one from the Open Quantum Materials Database"}, "ground_state": {"method": "r²SCAN", "program": "our DFT code", "energy_above_hull_meV_per_atom": 30, "magnetic_order": "none"}, "notes_on_the_results": {"notes": ["The remaining notes are on the crystal's structure and ground state.", "The crystal lies 30 meV per atom above another structure of this formula, one from OQMD in space group P6_3/mmc too but with its atoms arranged differently."]}, "run_times": {"this_property": ["Our DFT code, r²SCAN single point with Bader charges (12 atoms, 300 k-points): 29 s on 4 vCPUs (AMD EPYC)."]}}